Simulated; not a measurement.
{"formula": "Tl2Ra3O6", "space_group": "I4/mmm", "property": "band gap", "method": {"name": "HSE06, without phonons or spin–orbit coupling, but for the values that name the coupling", "program": "dft", "known_error": "In our tests HSE06 closed several narrow gaps, of up to 0.3 eV, and an optical one of 0.75 eV. A zero can also be false where the real crystal has a lower symmetry."}, "notes": ["The calculation keeps the crystal's symmetry, so it could miss a gap that needs orbitals or charges to order, or atoms to pair.", "The remaining notes are on the crystal's structure and ground state.", "Nearly all the compounds of Ra from which the hull is built are copies of like elements' compounds, so a missing competing phase is likelier than usual."], "caution": "The crystal's structure or ground state is in some doubt; see the notes after the results.", "structure": {"cell": {"a": 4.387, "c": 22.242}, "sites": [["Tl", "4e", 0, 0, 0.3981], ["Ra", "2a", 0, 0, 0], ["Ra", "4e", 0, 0, 0.1819], ["O", "4e", 0, 0, 0.3005], ["O", "8g", 0, 0.5, 0.0842]], "relaxed_in": "r²SCAN", "starting_structure": "a guess, made by putting other elements into another crystal's structure, with its cell estimated from like compounds, by learned potentials and a fit to DFT's volumes"}, "values": {"band_gap_eV": 0.0, "band_gap_with_spin_orbit_eV": 0.0}, "ground_state": {"method": "r²SCAN", "program": "dft", "energy_above_hull_meV_per_atom": 0, "band_gap_eV": 0.0, "band_gap_with_spin_orbit_eV": 0.0, "magnetic_order": "none"}, "notes_on_the_results": {"notes": ["The bands touch, cross or nearly do, so any gap is under 0.05 eV.", "The band edges aren't followed once the gap has closed, so how far the bands overlap or have crossed is unknown.", "When HSE06 is made self-consistent with spin–orbit coupling, any gap is still under 0.05 eV.", "The remaining notes are on the crystal's structure and ground state.", "The ground state's bands, in r²SCAN, touch or overlap only slightly, and that functional can close a real gap."]}, "run_times": {"this_property": ["HSE06 single point with band energies (11 atoms, 72 k-points, bands at 1 k-point): 20 s on 16 vCPUs (Intel Xeon).", "HSE06+SOC single point with band energies (11 atoms, 72 k-points, bands at 1 k-point): 14 min on 32 vCPUs (Intel Xeon).", "Together these used 7.8 vCPU-hours."]}}